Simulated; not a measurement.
{"property": "binding energies and charge levels of a defect pair", "host": "4H-SiC", "formula": "SiC", "space_group": "P6_3mc", "defect": "Ge on a site of Si next to an interstitial F", "symbol": "Ge_Si–F_i", "method": "The defects' values and the gaps are calculated by DFT, and not measured. The main ones are the hybrid HSE06's, with r²SCAN's beside them where those were obtained. The program is the DFT code, a plane-wave PAW code, at 420 eV, with one mean-value k-point in each supercell. In every functional the cell is held at r²SCAN's lattice, and the host's sites and the distances between them are r²SCAN's. At each charge r²SCAN relaxed many starts in the small cell (sites, bonds made or broken, spins and random moves), and the best of those in the main cell. HSE06 then relaxed the best few at the charges that might be stable, with further starts where a carrier might settle on one atom. In the main cell the lowest states' energies add r²SCAN's change from that k-point to a 2×2×2 mesh. Charged cells have Kumagai and Oba's correction (Phys. Rev. B 89, 195205), by our own code, with the static permittivity. Band edges are the perfect crystal's in the same functional, a hybrid's from a coarse mesh plus r²SCAN's change to a fine one, and they aren't shifted to the measured gap. As a check of the size, r²SCAN's lowest structures were relaxed again in the large cell. There is no spin–orbit coupling, dispersion term or vibrational energy. Each run's spin is collinear and fixed. Open shells with no net spin were tried only on dangling bonds in a covalent crystal, or where some moments had turned over by themselves. Holes on separate anions were mostly tried only with parallel spins, so their net spin is undecided.", "known_error": "Against 60 measured levels of pairs, most of them in Si and none a deep one in an oxide, this method's HSE06 missed by 0.09 eV on average and by at most 0.42, so close levels or spins may be in the wrong order, and 14 of the 60 came out metastable or at or beyond a band's edge. Against 18 measured binding energies HSE06 missed by 0.21 eV on average and by at most 0.74, nearly always binding too strongly. Other functionals' values weren't checked against measurements. Levels in wide-gap oxides and nitrides are probably less sure, since they move with the share of exact exchange. The large cell moved about 95% of r²SCAN's levels and bindings by 0.09 eV or less, though it tends to move a layered host's further. Searching 61 defects again, with three times the random moves, found a lower state in HSE06 for 5 of them, by 0.2 to 0.5 eV, and at 7 of 183 stable charges.", "definitions": "The two parts are nearest neighbours of their kinds of site, and an interstitial lies beside its partner or on an atom beside it. A binding energy is the separate parts' energy less the pair's, so it's positive where they attract. At a fixed charge the parts share it in the cheapest way that their counted states allow, which may leave a hole (h⁺) or an electron (e⁻) to the crystal. At a given Fermi level each has its own stable charge, and electrons come and go at that level. A neutral defect is the lowest of its neutral state and its charged ones with their carriers given to the crystal, at the band's edge or self-trapped. Each charge has the lowest sites, shape and spin that were found for it, so a level may join states on unlike sites. Levels are thermodynamic. Stable charges, structures and unlabelled values are HSE06's. A level at or just beyond an edge is of a localised state, and may lie inside the real gap, above all where HSE06's is too narrow. Another functional's values are for the same charges, from its own valence band, and may lie outside its own gap. They're left out where no such state was obtained in it, or its lowest isn't counted. A state isn't counted if a carrier has over 30% of its weight spread on the far half of the atoms, so shallow, hydrogen-like levels are missing, and such a donor or acceptor shows as charged across the gap. Nor is one in which the host breaks down at an extreme charge, by joining its anions with more holes than the parts bring or by further atoms leaving their sites, though most that have a milder charge's shape do count, as do most pairs with v_O at +2. Such states weren't searched in full. A state's energy is its cell's less the perfect cell's, with its electrons exchanged at the valence band's top and no reservoir for its atoms. Its nearest atoms are in Å from its middle. An atom's moment is the spin in its share of the cell, which can be a neighbour's dangling bond's. A small v is a vacancy.", "notes_with_values_in_HSE06_unless_they_name_another_method": [], "band_gap_eV": {"HSE06": 3.14, "r2SCAN": 2.6}, "binding_energies": {"at_fixed_charge": [{"reaction": "Ge_Si(0) + F_i(+1) → Ge_Si–F_i(+1)", "binding_eV": {"HSE06": -0.06, "r2SCAN": 0.03, "r2SCAN_in_the_large_cell": 0.03}}, {"reaction": "Ge_Si(0) + F_i(-1) → Ge_Si–F_i(-1)", "binding_eV": {"HSE06": 0.08, "r2SCAN": 0.08, "r2SCAN_in_the_large_cell": 0.08}}], "by_fermi_level_in_HSE06": [{"fermi_level": "the valence band's top", "reaction": "Ge_Si(0) + F_i(+1) → Ge_Si–F_i(+1)", "binding_eV": {"HSE06": -0.06}}, {"fermi_level": "mid-gap", "reaction": "Ge_Si(0) + F_i(-1) → Ge_Si–F_i(-1)", "binding_eV": {"HSE06": 0.08}}, {"fermi_level": "the conduction band's bottom", "reaction": "Ge_Si(0) + F_i(-1) → Ge_Si–F_i(-1)", "binding_eV": {"HSE06": 0.08}}], "between_neutral_defects_in_HSE06": {"binding_eV": {"HSE06": 0.08}, "with_their_carriers_in_the_crystal": ["Ge_Si–F_i(-1)", "F_i(-1)"]}}, "stable_charges_in_HSE06": [1, -1], "charge_transition_levels": [{"transition": "(+1/-1)", "above_valence_band_eV": {"HSE06": 0.87, "r2SCAN": 0.47, "r2SCAN_in_the_large_cell": 0.48}, "below_conduction_band_in_HSE06_eV": 2.27}], "parts_alone": {"Ge_Si": {"stable_charges_in_HSE06": [0], "charge_transition_levels": []}, "F_i": {"stable_charges_in_HSE06": [1, -1], "charge_transition_levels": [{"transition": "(+1/-1)", "above_valence_band_eV": {"HSE06": 0.94, "r2SCAN": 0.5, "r2SCAN_in_the_large_cell": 0.51}, "below_conduction_band_in_HSE06_eV": 2.2}]}}, "states": [{"method": "HSE06, with r²SCAN's change to the finer mesh in its energy", "charge": 1, "stable_for_fermi_levels_eV": [0.0, 0.87], "net_spin_μB": 0, "structure": "One Ge lies on a 4-fold site of Si, with 4 C at 1.92 to 1.96 Å and 1 F at 2.49 Å. One F lies 0.99 Å from a 4-fold site of C, with 1 C at 1.46 Å and 1 Si at 1.68 Å. Those two atoms are 2.49 Å apart. Of the host's other atoms, these have drawn apart: Si–C from 1.89 to 3.06 Å.", "energy_eV": {"HSE06": -4462.544}, "of_which_Kumagai_Oba_correction_eV": 0.261, "nearest_atoms": ["Ge -0.85 0.29 0.86", "F 0.85 -0.29 -0.86", "C 0.82 -0.67 0.55", "Si 0.77 -0.62 -2.51", "C -0.80 0.27 2.78", "C -2.35 -0.67 0.05", "C -0.75 2.06 0.04", "C 0.76 1.23 -2.62", "Si 2.39 0.29 0.88", "C 2.34 -1.55 -2.56"]}, {"method": "HSE06, with r²SCAN's change to the finer mesh in its energy", "charge": -1, "stable_for_fermi_levels_eV": [0.87, 3.14], "net_spin_μB": 0, "structure": "One Ge lies on a 4-fold site of Si, with 4 C at 1.96 to 1.98 Å. One F lies between the sites, with 3 Si at 1.87 Å and 6 C at 2.26 to 2.30 Å. Those two atoms are 2.58 Å apart.", "energy_eV": {"HSE06": -4460.802}, "of_which_Kumagai_Oba_correction_eV": 0.06, "nearest_atoms": ["Ge 0.77 0.44 0.94", "F -0.77 -0.44 -0.94", "Si 0.74 -1.33 -1.59", "Si -0.78 1.31 -1.59", "Si -2.29 -1.32 -1.58", "C 0.77 0.44 2.90", "C 2.36 1.36 0.28", "C 0.83 -1.43 0.33", "C -0.83 1.43 0.33", "C -2.37 -1.37 0.35", "C 0.84 0.49 -2.28", "C -0.78 -2.31 -2.28", "C -2.39 0.48 -2.28", "Si -0.78 -2.24 0.94", "Si -2.33 0.45 0.94"], "next_state_found": {"method": "HSE06, with r²SCAN's change to the finer mesh in its energy", "higher_by_eV": {"HSE06": 0.21}, "net_spin_μB": 0, "structure": "One Ge lies on a 4-fold site of Si, with 4 C at 1.95 to 2.01 Å and 1 F at 2.04 Å. One F lies between the sites, with 2 Si at 1.82 to 1.83 Å, 1 Ge at 2.04 Å and 6 C at 2.23 to 2.35 Å. Those two atoms are 2.04 Å apart."}}], "search": {"charges_tried": [-3, -2, -1, 0, 1, 2, 3], "r2SCAN_relaxations_in_the_small_cell": 409, "r2SCAN_relaxations_in_the_main_cell": 25, "HSE06_relaxations": 5}, "host_crystal": {"lattice": "relaxed in r²SCAN", "primitive_cell_Å": ["3.0775 0.0000 0.0000", "-1.5388 2.6652 0.0000", "0.0000 0.0000 10.0765"], "atoms_Å": ["Si 0.0000 0.0000 10.0762", "Si 0.0000 0.0000 5.0380", "Si 0.0000 1.7768 2.5194", "Si 1.5388 0.8884 7.5577", "C 0.0000 0.0000 1.8885", "C 0.0000 0.0000 6.9268", "C 0.0000 1.7768 4.4143", "C 1.5388 0.8884 9.4526"], "static_permittivity_in_r2SCAN_xx_yy_zz": [9.7, 9.7, 10.4], "supercells": {"small": {"atoms": 96, "nearest_image_Å": 10.7}, "main": {"atoms": 160, "nearest_image_Å": 12.3, "matrix": [[0, 4, 0], [2, -1, -1], [-5, -2, 0]], "k_point": [0.188, 0.145, 0.25]}, "large": {"atoms": 320, "nearest_image_Å": 15.9}}}, "run_times": ["search of many r²SCAN relaxations, four at a time, in the small cell, 10 runs (96 to 97 atoms): 694 to 1,334 s each on 16 vCPUs (AMD EPYC).", "r²SCAN relaxation, in the main cell, 26 runs: 28 to 180 s each on 8 vCPUs (AMD EPYC, Intel Xeon).", "HSE06 band edges, in the primitive cell (8 atoms): 8 s on 32 vCPUs (AMD EPYC).", "r²SCAN band edges, in the primitive cell, 2 runs (8 atoms): 6 to 10 s each on 32 vCPUs (AMD EPYC).", "HSE06 relaxation, in the main cell, 6 runs: 5 to 6 s each on one H100.", "r²SCAN single point, in the main cell on 2×2×2 k-points, 12 runs: 29 to 74 s each on 16 vCPUs (AMD EPYC).", "r²SCAN single point, in the main cell, 4 runs: 20 to 24 s each on 8 vCPUs (AMD EPYC).", "r²SCAN relaxation, in the large cell: 31 s on 32 vCPUs (AMD EPYC).", "r²SCAN relaxation, in the large cell, 2 runs: 4 to 5 s each on one H100."]}